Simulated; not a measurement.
{"material": "amorphous Si₆₈Al₂₆Ca₆ oxynitride with 45% N", "nominal_atomic_percent": {"Al": 10.49, "Ca": 2.42, "N": 26.84, "O": 32.8, "Si": 27.45}, "how_its_cells_were_made": "The learned potential PET-MAD-S 1.6 cooled 6 melts of about 98 atoms (starting temperature 4000 to 4400 K) at 87 to 97 K/ps, with its pressure corrected to DFT's, to 45% of their starting temperature, and then to 300 K in a few ps. VASP, in r²SCAN+rVV10 without spin, then relaxed each glass's atoms and volume at 0 K. Springs kept the hot anions from pairing. So fast a quench leaves more disorder than a real glass has, and the composition may really crystallise or unmix.", "cell": "Number 1 of 6. One cell's values scatter about the glass's.", "atoms_in_the_cell": {"Al": 10, "Ca": 2, "N": 26, "O": 32, "Si": 27}, "structure": {"method": "A learned potential's quench, last relaxed in r²SCAN+rVV10 by our DFT code.", "cubic_cell_side_angstrom": 10.484, "positions_angstrom": {"Al": [[3.76, 1.94, 6.99], [10.05, 1.78, 3.19], [7.59, 9.83, 8.06], [8.3, 5.05, 7.41], [8.09, 7.61, 2.24], [5.22, 7.28, 3.24], [0.32, 10.33, 7.26], [5.34, 2.39, 3.52], [5.57, 1.53, 0.5], [8.3, 1.42, 5.61]], "Ca": [[1.85, 3.98, 4.38], [2.83, 0.81, 2.16]], "N": [[9.83, 1.57, 9.54], [1.52, 10.06, 5.98], [9.51, 7.12, 3.19], [8.6, 7.71, 5.83], [6.86, 1.94, 9.77], [2.73, 2.88, 8.21], [7.83, 10.03, 9.81], [3.11, 7.7, 6.0], [6.69, 6.52, 2.55], [8.22, 3.27, 7.89], [9.11, 6.46, 8.34], [3.64, 3.01, 3.03], [0.95, 5.31, 2.16], [9.79, 5.0, 0.21], [8.53, 4.35, 2.79], [0.79, 6.52, 4.79], [7.38, 9.32, 2.02], [8.3, 7.48, 0.4], [5.7, 7.29, 5.08], [1.99, 4.54, 9.89], [3.85, 5.91, 3.86], [4.27, 0.02, 6.78], [0.65, 7.14, 10.36], [7.08, 0.86, 7.05], [5.34, 2.96, 7.48], [8.62, 0.82, 3.89]], "O": [[1.47, 8.05, 2.29], [1.33, 0.09, 8.63], [1.13, 1.08, 3.59], [4.24, 5.24, 6.5], [0.59, 7.8, 7.13], [5.52, 1.51, 4.94], [4.22, 5.22, 1.32], [6.21, 1.43, 2.25], [8.95, 5.23, 5.46], [2.98, 8.59, 0.19], [7.69, 3.03, 5.18], [4.47, 0.18, 0.64], [0.22, 3.71, 7.79], [6.6, 4.4, 0.74], [4.48, 8.56, 2.32], [5.72, 8.43, 10.43], [5.88, 4.1, 3.2], [3.26, 10.26, 4.34], [0.79, 9.99, 0.63], [9.82, 1.36, 6.79], [0.03, 2.79, 1.83], [6.74, 8.45, 7.48], [8.57, 1.15, 1.37], [4.94, 5.11, 9.15], [1.81, 5.48, 7.09], [10.2, 3.16, 4.43], [6.66, 5.43, 7.22], [4.36, 2.96, 0.09], [6.61, 9.64, 5.19], [2.0, 1.73, 0.13], [2.57, 2.13, 5.61], [9.33, 9.38, 7.71]], "Si": [[8.3, 1.11, 10.25], [0.71, 6.81, 3.03], [5.76, 0.31, 5.99], [3.15, 9.46, 5.91], [8.77, 3.92, 4.45], [9.4, 6.58, 10.04], [1.62, 6.91, 6.26], [9.45, 7.77, 7.34], [9.68, 2.49, 8.07], [1.71, 4.26, 8.15], [4.29, 6.49, 5.45], [1.44, 8.43, 0.68], [1.0, 5.52, 0.39], [7.29, 8.83, 0.33], [5.32, 4.66, 7.57], [6.79, 2.32, 8.08], [5.1, 4.55, 0.14], [2.78, 2.99, 9.89], [7.67, 0.41, 2.55], [4.46, 9.0, 0.78], [0.81, 0.72, 9.98], [4.22, 4.59, 2.87], [9.5, 6.72, 4.81], [6.87, 8.15, 5.89], [2.01, 0.76, 4.9], [7.0, 4.94, 2.27], [9.93, 4.29, 1.76]]}}, "density": {"method": "The volume that VASP's r²SCAN+rVV10 gave after the learned potential's quench.", "known_error": "It was 4% from the measured density (root mean square) in 45 oxide glasses and dense films.", "g_per_cm3": 2.86}, "thermal_conductivity": {"method": "Calculated by the harmonic theory of Allen and Feldman, in r²SCAN+rVV10 without spin, by our plane-wave PAW DFT code. That relaxed the cell's atoms again at its volume, to 0.003 eV/Å, and found its force constants by perturbation theory, at 500 eV and Γ. They were interpolated to 4×4×4 wavevectors, with the long-ranged forces of the Born charges. A mode's diffusivity sums its couplings to the others by the heat flux, and we gave that sum's delta function a Gaussian's standard deviation of 1.7 meV, which is four spacings of the lower half of the modes. The modes have Bose–Einstein statistics, and the structure is frozen at every temperature. Anharmonicity, the long free paths of sound waves, any electrons' heat and a film's interfaces are left out.", "known_error": "It usually reads low, and it failed its check on films. For about 55 bulk oxide glasses at room temperature, it gave a median 0.8 of the measured value, and 0.65 to 1.1 for eight in ten. About a quarter of those were measured as diffusivities, which we multiplied by our own heat capacities. For 19 oxide and nitride films the median was 0.8 too, but that range was 0.5 to 1.6, and it predicted the changes between one laboratory's films no better than assuming none. In–Zn and In–Ga–Zn oxides read 0.45 to 0.75, and no oxide of Hf or Zr could be checked. Other temperatures are nearly unchecked, and the cold values can be much lower still, as Si₃N₄'s was at 100 K.", "at_300_k_w_per_m_k": 1.17, "along_x_y_and_z_at_300_k_w_per_m_k": [1.15, 1.2, 1.16], "by_temperature_w_per_m_k": {"100 K": 0.488, "150 K": 0.741, "200 K": 0.927, "250 K": 1.06, "300 K": 1.17, "400 K": 1.31, "500 K": 1.39, "600 K": 1.45}}, "dielectric_response": {"method": "Perturbation theory in r²SCAN+rVV10 by our DFT code, on a shifted 2×2×2 mesh, with the ions' part from the harmonic modes at Γ. One soft mode can dominate that part in a cell.", "known_error": "These weren't themselves checked against measurements. In 356 oxide cells both constants were a median 2% above those of a method in VASP, whose static constant erred by about 25% against measured oxides. That one was 1.6 to 1.8 times too high for five of nine films with much La or Zr, and only 0.4 to 0.6 of the four highest measured constants, those of Nb₂O₅, SrTa₂O₆, LaLuO₃ and a bismuth borate.", "electronic_dielectric_constant": 3.15, "static_dielectric_constant": 7.38, "mean_born_charges_e": {"Al": 2.76, "Ca": 2.49, "N": -2.21, "O": -1.88, "Si": 3.14}}, "run_times": ["r²SCAN+rVV10 relaxation, perturbation theory with a field and Allen–Feldman sums in our DFT code (97 atoms): 342 s on 16 vCPUs (AMD EPYC)."]}